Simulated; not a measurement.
{"formula": "Mn5Cr3O16", "space_group": "Cm", "property": "refractive index and optical absorption", "method": {"name": "r²SCAN+U by independent particles, moved to HSE06's gap, without excitons, local fields, phonons or spin–orbit coupling", "program": "dft", "known_error": "We have no test on magnets, and in our tests on 54 other crystals with direct gaps over 1.2 eV, it missed the refractive index measured below the gap by 3% on average."}, "notes": ["HSE06 can hold up moments and open a false gap in a compound that is really a metal, as many with one d electron or a mixed valence are.", "The onsets share the error of HSE06's gap. In our tests on 44 magnetic insulators of 3d metals, HSE06 missed the measured gap, mostly an edge of absorption, by 0.7 eV on average, and was usually too wide.", "Coordinates of k are in the reciprocal axes of the conventional cell.", "The remaining notes are on the crystal's structure and ground state.", "In our tests on oxides, the gap in r²SCAN with a U missed measured ones by 0.5 eV on average, and was about as often too wide as too narrow.", "r²SCAN+U can choose the wrong magnetic order, or give one to a crystal that really has none."], "caution": "Some of these results are doubtful; see the notes after them.", "values": {"refractive_index_at_long_wavelengths": 2.55, "electronic_permittivity": 6.52, "refractive_index_at_589_nm": 2.79, "refractive_index_at_589_nm_by_polarisation": {"at 32° from c": 2.63, "at 32° from a": 2.83, "along b": 2.89}, "birefringence_at_long_wavelengths": 0.174, "birefringence_at_589_nm": 0.251, "abbe_number": null, "onset_of_direct_absorption_at_1_per_μm_eV": 2.36, "onset_above_band_gap_eV": 0.4, "onset_of_direct_absorption_at_10_per_μm_eV": 2.78, "direct_absorption_at_589_nm_per_μm": 0, "efficiency_of_an_ideal_solar_cell_0.5_μm_thick_by_direct_absorption_percent": 12.6}, "structure": {"cell": {"a": 9.899, "b": 5.695, "c": 8.702, "beta": 90.4}, "sites": [["Mn", "2a", 0, 0, 0], ["Mn", "2a", 0.1604, 0, 0.7328], ["Mn", "2a", 0.495, 0, 0.234], ["Mn", "4b", 0.4147, 0.2484, 0.5029], ["Cr", "2a", 0.6662, 0, 0.5142], ["Cr", "4b", 0.2488, 0.2523, 0.0115], ["O", "2a", 0.1584, 0, 0.1181], ["O", "2a", 0.3022, 0, 0.8763], ["O", "2a", 0.3499, 0, 0.3728], ["O", "2a", 0.4919, 0, 0.6159], ["O", "2a", 0.6554, 0, 0.1055], ["O", "2a", 0.8322, 0, 0.397], ["O", "2a", 0.8326, 0, 0.8969], ["O", "2a", 0.9952, 0, 0.6141], ["O", "4b", 0.0674, 0.2839, 0.3747], ["O", "4b", 0.0898, 0.2172, 0.8726], ["O", "4b", 0.2428, 0.2478, 0.6098], ["O", "4b", 0.4118, 0.2447, 0.1104]], "relaxed_in": "r²SCAN+U (U = 1.7 eV on Mn and 1 eV on Cr)", "starting_structure": "a calculated one from the Materials Project"}, "ground_state": {"method": "r²SCAN+U", "program": "dft", "energy_above_hull_meV_per_atom": 77, "magnetic_order": "ferromagnetic"}, "notes_on_the_results": {"notes": ["Every transition is moved up by 1.56 eV, which makes the least direct gap 2.12 eV, as in HSE06. The band gap in HSE06 is 1.96 eV, and without phonons nothing is absorbed between the two.", "The transition across r²SCAN+U's least direct gap, at the zone-boundary point k = (1, 0, 0), is forbidden or nearly so: its Kane energy 2|p|²/m is under 0.01 eV. No transition at that point up to 3.0 eV higher has a mean Kane energy of 1 eV.", "The polarisations' onsets lie close together: their spread, from where one reaches 1 per μm to where all do, is 0.06 eV.", "Up to 9 eV, the mean ε₂, smoothed by 0.1 eV, has a peak of 9.0 at 5.9 eV.", "The mean index rises by 0.3261 from 656 to 486 nm, for an Abbe number of 5.5, which doesn't count, since the crystal absorbs at or near those wavelengths.", "Sunlight (AM1.5G) offers 15.5 mA/cm² above the band gap of 1.96 eV, of which a film 500 nm thick on a mirror, with no reflection at its front, absorbs 8.3 by direct transitions. With only the radiative loss of a perfect absorber with that gap, a film's efficiency would be 12.6%. That is as uncertain as the absorption near the edge.", "The shift exceeds the gap that it corrects, so the strength of the absorption near the edge is uncertain. Where that absorption is strong, the index is uncertain too, even at long wavelengths. In a magnet one shift for all transitions is crude, and those within an ion's own shell, which colour many such crystals, are missing."]}, "run_times": {"this_property": ["HSE06 single point with band energies (24 atoms, 30 k-points, bands at 4 k-points, spin-polarised): 89 s on 16 vCPUs (AMD EPYC).", "r²SCAN+U single point with independent-particle optics (24 atoms, 196 k-points, 217 bands, k·p interpolation between the k-points, spin-polarised): 3.5 min on 16 vCPUs (AMD EPYC).", "r²SCAN+U single point with independent-particle optics (24 atoms, 196 k-points, 1 k-point for the optics, 70 empty bands, spin-polarised): 2.5 min on 16 vCPUs (AMD EPYC).", "Together these used 2.0 vCPU-hours."]}}